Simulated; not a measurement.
{"material": "amorphous SiO₂/largely crystalline HfO₂ with an oxide layer of 75% Mo and 25% Pa", "family": "dipole layers between amorphous silica and largely crystalline hafnia", "design": {"dopant": "Pa", "codopant": "Mo", "share": 75}, "added_cations_1e14_per_cm2": {"Mo": 5.44, "Pa": 1.81}, "method": "Learned potentials made this structure. NEP89 quenched the two films, and PET-MAD relaxed them, and then, with every mass set to 25 u, melted the middle of the stack at 5000 K, held it at 3200 K for 4.5 ps, cooled it to 1400 K in 9 ps and then to 100 K, and relaxed it. r²SCAN at 500 eV (PAW, Γ point, dipole correction) then relaxed it for up to 12 steps, towards 0.12 eV/Å. Atoms tagged 0 stayed where the potentials put them, and those tagged 2 moved as one body. The undoped stacks' and crystalline oxides' values were calculated beforehand in the DFT code, with the same PAW files. A threshold shift is the vacuum step of a blank, which is the same stack with a layer of HfO₂, less this stack's.", "check_against_measurements": "This method missed its check: for six elements, differences between mean shifts were 0.32 V off, where 0.25 was allowed and predicting no change gives 0.44. That supports a large change's direction, and not its size. The other quantities are unchecked. No measured shift was compared for Mo. No measured shift was compared for Pa.", "limits": "There is no silicon channel, gate metal or fixed charge, and the layer was put at the interface by hand. The potentials have no explicit long-range electrostatics. PET-MAD's energies favour large dipoles more than r²SCAN's do, so it probably exaggerates differences between layers. The slab's free faces can set its gap. The melt's height is fixed by an assumed volume for each oxide, which the added thickness mostly repeats.", "note": "This is one small glass. Its step scatters from glass to glass by 0.6 to 1.2 V, depending on the layer, so only the mean of many is a prediction. A state's shares are as the DFT code divides it among the atoms, and another division would give other shares.", "zero_of_the_shifts": "The blank only adds HfO₂ to HfO₂, which should shift nothing, yet its vacuum step lies 0.26 ± 0.05 V from that of the stack with no layer, for an unknown cause. So the zero of these shifts is unsure by about that much, and those from the blank were mostly more negative than the measured ones. This layer's mean shift is negative from the blank and positive from the stack with no layer, so the calculation doesn't show which way it moves a threshold.", "threshold_shift_of_all_cells_V": {"mean": -0.238, "standard_error": 0.08, "cells": 124, "mean_from_the_stack_with_no_layer": 0.026}, "r2SCAN": {"vacuum_step_hafnia_less_silica_eV": -1.637, "slab_gap_eV": 2.302, "highest_filled_state_shares": {"Si": 0.01, "O": 0.95, "Hf": 0.03, "Mo": 0.01, "Pa": 0.0}, "lowest_empty_state_shares": {"Si": 0.0, "O": 0.35, "Hf": 0.05, "Mo": 0.57, "Pa": 0.03}, "threshold_shift_V": 0.219, "largest_force_left_eV_per_angstrom": 0.063, "dopants": {"Mo": {"effective_coordination_number": 4.2, "oxygen_bond_angstrom": 1.803, "share_of_its_oxygens_on_Si": 0.22, "share_of_its_oxygens_on_Hf": 0.33}, "Pa": {"effective_coordination_number": 5.5, "oxygen_bond_angstrom": 2.186, "share_of_its_oxygens_on_Si": 0.08, "share_of_its_oxygens_on_Hf": 0.33}}, "Si_O_Si_bridges": 43, "oxygens_on_one_Si": 10, "O_O_bonds": 0}, "structure_from_the_learned_potentials": {"cell_angstrom": [10.5, 10.5, 31.0], "elements": "Si O O Si Si Si Si O O Si Si O Si O O O O O O Si O O Si O O O O Si O Si O Si O O O O O O Si O O O Si O Si O Si Si O Si O Si Si O O Si O O O O O O O Si O Si O O O O O O O O O Hf Hf Hf O O O Hf O Hf O Hf O Hf Hf Hf O O O Hf O O Hf Hf O O Hf Hf O O O Hf O O Hf O O Hf O O O O O Hf Hf O O Hf O O Hf O O Hf Hf O O O O O O O O O O O Hf O O O O Mo Mo O O O O O Mo Pa O O O Mo O Mo Mo O O O O Pa O O O O O O O O O", "tags": "0001100000110101011101100110010111110111010011111000110111100100101010101212122222122221221121121121212111221112112121221122122221112112112111221111111111111111111111111111111", "positions_angstrom": [[0.76, 0.581, 6.155], [4.452, 4.374, 8.321], [8.65, 3.185, 7.044], [4.18, 3.043, 12.257], [9.034, 4.543, 10.844], [4.683, 7.5, 6.854], [5.706, 1.906, 6.247], [0.191, 9.733, 6.862], [2.17, 0.05, 5.502], [8.631, 1.666, 6.455], [6.858, 6.911, 11.011], [3.954, 6.319, 14.045], [9.533, 9.768, 8.004], [1.609, 4.962, 13.875], [4.379, 6.017, 6.242], [10.246, 4.57, 11.961], [1.183, 1.844, 7.08], [2.033, 10.22, 11.146], [8.146, 3.202, 11.166], [7.255, 2.119, 11.954], [5.341, 3.475, 5.983], [5.794, 10.075, 9.358], [3.139, 4.968, 14.439], [3.704, 10.429, 7.757], [3.813, 7.754, 8.21], [0.875, 8.934, 14.061], [8.14, 5.869, 11.247], [9.352, 4.511, 7.648], [2.787, 3.875, 6.344], [0.061, 5.179, 13.461], [4.206, 8.718, 5.864], [3.433, 4.546, 17.604], [10.296, 9.999, 9.439], [1.972, 9.995, 16.259], [7.95, 0.156, 15.733], [1.591, 8.158, 9.535], [7.197, 1.58, 5.705], [7.062, 8.559, 11.238], [3.252, 4.321, 9.453], [5.592, 6.549, 11.932], [8.646, 0.603, 7.697], [5.74, 2.643, 12.132], [1.56, 3.396, 7.292], [2.054, 3.38, 8.837], [3.026, 7.404, 9.544], [3.722, 3.826, 10.922], [10.215, 8.276, 13.147], [3.493, 0.443, 11.296], [2.708, 5.825, 9.624], [7.62, 7.162, 8.003], [9.89, 1.242, 5.462], [4.726, 0.668, 8.788], [6.284, 9.932, 10.898], [3.263, 1.632, 12.41], [8.622, 8.436, 8.0], [0.854, 9.27, 10.426], [6.865, 6.81, 9.385], [3.829, 1.284, 9.95], [3.31, 4.82, 16.008], [9.582, 4.357, 9.244], [0.354, 4.46, 7.012], [4.896, 10.238, 11.727], [4.675, 0.869, 5.528], [4.265, 4.461, 6.697], [10.465, 8.617, 11.6], [3.661, 10.243, 6.132], [3.956, 8.022, 10.708], [8.454, 5.859, 7.419], [10.032, 6.722, 13.455], [5.608, 1.663, 7.864], [10.252, 0.765, 15.48], [6.298, 7.531, 7.116], [0.63, 1.327, 18.119], [6.573, 1.57, 25.536], [2.495, 8.797, 21.38], [5.134, 1.569, 24.01], [2.662, 1.145, 17.495], [10.39, 5.064, 24.006], [6.247, 10.318, 23.723], [9.017, 5.063, 25.474], [3.721, 6.824, 23.531], [10.385, 1.568, 24.007], [10.045, 3.221, 19.855], [5.132, 8.57, 24.016], [3.719, 10.322, 23.528], [7.72, 10.317, 25.108], [8.979, 3.309, 23.523], [3.592, 3.12, 21.476], [7.723, 6.817, 25.108], [7.723, 3.314, 25.106], [0.163, 10.194, 20.16], [2.369, 1.453, 21.804], [3.761, 8.574, 25.488], [8.646, 6.692, 21.385], [8.797, 2.598, 16.862], [8.973, 6.819, 23.524], [3.609, 7.016, 21.453], [8.956, 10.23, 21.315], [1.321, 8.569, 25.535], [1.857, 6.381, 20.822], [2.47, 6.819, 25.113], [8.711, 3.414, 21.376], [6.256, 3.317, 23.715], [8.872, 9.182, 13.609], [1.058, 6.856, 16.001], [0.967, 1.665, 20.264], [1.006, 3.316, 23.715], [6.578, 5.065, 25.536], [3.716, 10.452, 21.311], [1.761, 8.092, 18.549], [6.145, 8.626, 17.933], [2.472, 3.316, 25.109], [5.415, 10.48, 19.998], [2.767, 0.607, 19.49], [0.999, 6.818, 23.722], [7.663, 8.606, 21.436], [0.997, 10.32, 23.722], [6.252, 8.492, 19.977], [2.468, 10.32, 25.112], [9.013, 8.569, 25.478], [4.959, 8.663, 21.844], [0.712, 5.015, 19.629], [3.763, 1.569, 25.484], [3.728, 3.315, 23.527], [5.944, 5.167, 19.896], [6.248, 6.82, 23.725], [1.326, 5.066, 25.535], [10.384, 8.569, 24.008], [5.139, 5.066, 24.011], [4.942, 1.578, 21.929], [10.052, 5.016, 21.799], [10.097, 8.466, 21.931], [8.969, 10.319, 23.521], [4.591, 5.039, 21.635], [10.011, 6.768, 19.847], [6.573, 8.568, 25.538], [4.418, 0.217, 16.944], [1.979, 3.539, 20.423], [1.32, 1.572, 25.537], [7.276, 6.686, 19.758], [0.866, 8.222, 20.357], [7.616, 1.424, 21.149], [3.766, 5.068, 25.48], [9.013, 1.564, 25.481], [10.37, 0.844, 13.111], [8.934, 0.429, 14.207], [4.974, 9.025, 16.615], [4.799, 7.052, 19.895], [10.152, 4.913, 17.728], [7.22, 3.495, 19.859], [7.474, 5.073, 21.702], [6.788, 1.459, 18.255], [9.105, 4.3, 16.454], [1.804, 0.331, 14.21], [9.711, 4.431, 14.658], [7.866, 1.761, 13.457], [3.221, 2.943, 17.745], [6.259, 1.731, 19.851], [3.512, 8.013, 16.592], [1.347, 8.29, 16.834], [3.801, 7.47, 12.578], [10.066, 1.568, 21.854], [2.244, 6.913, 12.197], [2.399, 1.778, 15.334], [7.282, 0.681, 11.213], [9.173, 0.435, 17.601], [4.834, 2.881, 19.843], [4.879, 4.952, 18.238], [10.17, 9.002, 17.096], [7.646, 5.131, 16.579], [3.487, 8.996, 13.399], [2.206, 5.26, 18.365], [8.256, 10.052, 19.291], [3.911, 3.79, 13.629], [5.759, 8.931, 15.119]]}, "structure_after_r2SCAN": {"cell_angstrom": [10.5, 10.5, 31.0], "elements": "Si O O Si Si Si Si O O Si Si O Si O O O O O O Si O O Si O O O O Si O Si O Si O O O O O O Si O O O Si O Si O Si Si O Si O Si Si O O Si O O O O O O O Si O Si O O O O O O O O O Hf Hf Hf O O O Hf O Hf O Hf O Hf Hf Hf O O O Hf O O Hf Hf O O Hf Hf O O O Hf O O Hf O O Hf O O O O O Hf Hf O O Hf O O Hf O O Hf Hf O O O O O O O O O O O Hf O O O O Mo Mo O O O O O Mo Pa O O O Mo O Mo Mo O O O O Pa O O O O O O O O O", "tags": "0001100000110101011101100110010111110111010011111000110111100100101010101212122222122221221121121121212111221112112121221122122221112112112111221111111111111111111111111111111", "positions_angstrom": [[0.76, 0.581, 6.155], [4.452, 4.374, 8.321], [8.65, 3.185, 7.044], [4.225, 2.966, 12.214], [9.048, 4.515, 10.832], [4.683, 7.5, 6.854], [5.706, 1.906, 6.247], [0.191, 9.733, 6.862], [2.17, 0.05, 5.502], [8.631, 1.666, 6.455], [6.876, 6.88, 11.0], [3.983, 6.308, 14.008], [9.533, 9.768, 8.004], [1.695, 4.882, 13.767], [4.379, 6.017, 6.242], [10.3, 4.518, 11.898], [1.183, 1.844, 7.08], [2.048, 10.17, 11.152], [8.179, 3.167, 11.173], [7.3, 2.055, 11.922], [5.341, 3.475, 5.983], [5.801, 10.066, 9.331], [3.213, 4.915, 14.362], [3.704, 10.429, 7.757], [3.813, 7.754, 8.21], [0.877, 8.826, 14.045], [8.152, 5.834, 11.255], [9.352, 4.511, 7.648], [2.787, 3.875, 6.344], [0.138, 5.101, 13.391], [4.206, 8.718, 5.864], [3.568, 4.372, 17.492], [10.302, 9.993, 9.438], [2.069, 9.854, 16.118], [8.027, -0.006, 15.68], [1.594, 8.136, 9.51], [7.197, 1.58, 5.705], [7.092, 8.524, 11.195], [3.259, 4.305, 9.453], [5.589, 6.547, 11.904], [8.646, 0.603, 7.697], [5.774, 2.551, 12.06], [1.56, 3.396, 7.292], [2.054, 3.38, 8.837], [3.03, 7.39, 9.538], [3.742, 3.762, 10.899], [10.234, 8.182, 13.105], [3.524, 0.373, 11.29], [2.734, 5.812, 9.666], [7.62, 7.162, 8.003], [9.89, 1.242, 5.462], [4.726, 0.668, 8.788], [6.323, 9.899, 10.856], [3.301, 1.56, 12.411], [8.622, 8.436, 8.0], [0.859, 9.242, 10.407], [6.878, 6.768, 9.378], [3.827, 1.249, 9.96], [3.392, 4.72, 15.92], [9.582, 4.357, 9.244], [0.354, 4.46, 7.012], [4.947, 10.196, 11.707], [4.675, 0.869, 5.528], [4.265, 4.461, 6.697], [10.487, 8.536, 11.561], [3.661, 10.243, 6.132], [3.94, 8.029, 10.707], [8.454, 5.859, 7.419], [10.073, 6.627, 13.414], [5.608, 1.663, 7.864], [10.31, 0.625, 15.37], [6.298, 7.531, 7.116], [0.764, 1.149, 17.977], [6.677, 1.358, 25.38], [2.625, 8.594, 21.195], [5.239, 1.357, 23.854], [2.799, 0.975, 17.349], [10.495, 4.852, 23.85], [6.352, 10.106, 23.567], [9.122, 4.851, 25.318], [3.826, 6.612, 23.375], [10.489, 1.356, 23.851], [10.163, 3.008, 19.706], [5.237, 8.358, 23.86], [3.824, 10.11, 23.372], [7.825, 10.105, 24.952], [9.084, 3.097, 23.367], [3.724, 2.911, 21.323], [7.827, 6.604, 24.952], [7.828, 3.102, 24.95], [0.277, 9.997, 19.999], [2.497, 1.236, 21.648], [3.866, 8.362, 25.332], [8.769, 6.502, 21.227], [8.921, 2.448, 16.777], [9.078, 6.607, 23.368], [3.726, 6.807, 21.299], [9.075, 10.03, 21.158], [1.425, 8.357, 25.379], [1.961, 6.193, 20.697], [2.575, 6.607, 24.957], [8.826, 3.2, 21.22], [6.36, 3.105, 23.559], [8.863, 9.053, 13.54], [1.155, 6.688, 15.879], [1.098, 1.463, 20.128], [1.111, 3.104, 23.559], [6.683, 4.853, 25.38], [3.842, 10.239, 21.15], [1.883, 7.901, 18.384], [6.211, 8.417, 17.769], [2.576, 3.104, 24.953], [5.548, 10.277, 19.848], [2.913, 0.407, 19.333], [1.104, 6.606, 23.566], [7.78, 8.416, 21.266], [1.102, 10.108, 23.566], [6.36, 8.278, 19.812], [2.572, 10.108, 24.956], [9.118, 8.357, 25.322], [5.078, 8.453, 21.687], [0.835, 4.813, 19.52], [3.868, 1.357, 25.328], [3.833, 3.103, 23.371], [6.092, 4.96, 19.757], [6.352, 6.608, 23.569], [1.431, 4.854, 25.379], [10.489, 8.357, 23.852], [5.244, 4.854, 23.855], [5.063, 1.369, 21.776], [10.174, 4.81, 21.637], [10.213, 8.26, 21.77], [9.074, 10.107, 23.365], [4.715, 4.824, 21.485], [10.132, 6.577, 19.695], [6.678, 8.356, 25.382], [4.534, 0.029, 16.7], [2.099, 3.328, 20.297], [1.425, 1.36, 25.381], [7.407, 6.492, 19.601], [0.986, 8.032, 20.192], [7.732, 1.231, 21.02], [3.871, 4.856, 25.324], [9.118, 1.351, 25.325], [10.373, 0.693, 13.0], [8.949, 0.306, 14.107], [5.084, 8.83, 16.419], [4.926, 6.832, 19.749], [10.286, 4.757, 17.607], [7.359, 3.283, 19.707], [7.597, 4.879, 21.541], [6.913, 1.269, 18.095], [9.214, 4.156, 16.358], [1.806, 0.244, 14.123], [9.816, 4.304, 14.576], [7.886, 1.679, 13.434], [3.378, 2.765, 17.604], [6.392, 1.516, 19.697], [3.587, 7.87, 16.409], [1.454, 8.137, 16.681], [3.82, 7.488, 12.576], [10.187, 1.366, 21.7], [2.268, 6.922, 12.218], [2.419, 1.664, 15.262], [7.349, 0.625, 11.167], [9.302, 0.296, 17.456], [4.97, 2.664, 19.688], [5.025, 4.76, 18.099], [10.286, 8.859, 16.972], [7.757, 4.983, 16.513], [3.451, 9.04, 13.385], [2.349, 5.063, 18.285], [8.373, 9.905, 19.149], [4.016, 3.756, 13.567], [5.874, 8.653, 14.93]]}, "run_times": ["melt and quench of 2 cells with the learned potential PET-MAD, 64 runs (175 atoms): 2,319 to 5,600 s each on 4 vCPUs (AMD EPYC, Intel Xeon).", "r²SCAN relaxation, 127 runs (175 atoms): 278 to 2,631 s each on 16 vCPUs (AMD EPYC, Intel Xeon).", "HSE06 single point, 4 runs (175 atoms): 526 to 1,227 s each on 16 vCPUs (AMD EPYC, Intel Xeon)."]}